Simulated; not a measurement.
{"formula": "Mn2CoGe", "space_group": "Imm2", "property": "phonon-limited electrical resistivity", "method": {"name": "An attempt at harmonic phonons and their coupling to each spin's electrons by linear response in PBEsol, without spin–orbit coupling, and then at the Boltzmann equation with the spins held as they came out, whose result our own script scales to the converged plasma energies", "program": "dft"}, "notes": ["Magnons and disorder of the spins are left out. They add to the resistivity and mix the two spins' currents, the more so the nearer the ordering temperature is, which isn't calculated here.", "These numbers are for spins that are held in order, which can itself make directions differ. If the real crystal orders only below 300 K, or not at all, then at 300 K its current isn't polarised, and any disordered moments may scatter more than the phonons do.", "It's in PBEsol since the DFT code's linear response in r²SCAN doesn't take magnets.", "The remaining notes are on the crystal's structure and ground state.", "r²SCAN puts the magnetic metals Cr, Fe and Co too low in energy beside many of their compounds, so one that has been made can seem unstable, most of all where that element is among its competing phases.", "r²SCAN can give a metal moments that are too large, or that the real one lacks, and can choose the wrong order.", "r²SCAN's large moments on Mn made several metals' volumes over 5% too large in our tests."], "caution": "Some of these results are doubtful; see the notes after them.", "structure": {"cell": {"a": 3.331, "b": 3.972, "c": 7.922}, "sites": [["Mn", "2a", 0, 0, 0], ["Mn", "2b", 0, 0.5, 0.2505], ["Co", "2a", 0, 0, 0.5023], ["Ge", "2b", 0, 0.5, 0.7566]], "relaxed_in": "r²SCAN", "starting_structure": "a calculated one from the Materials Project"}, "values": {"resistivity_300K_microohm_cm": null}, "ground_state": {"method": "r²SCAN", "program": "dft", "energy_above_hull_meV_per_atom": 92, "magnetic_order": "antiferromagnetic"}, "notes_on_the_results": {"notes": ["No value is given. PBEsol loses or turns 54% of its moments, so the response would be of another state than the ground state's. Either state may be the real one.", "PBEsol relaxes it to a rather different crystal. The run's numbers follow all the same. They may be far off.", "The DFT code relaxed the crystal again in PBEsol, starting from the ground state's magnetic order, where its volume is 13.9% smaller and its cell's proportions change by 30%. The moments within its atoms' spheres are 58% below the ground state's. Linear response gave its harmonic phonons and their coupling to each spin's electrons, on a mesh that stands for a supercell 11 Å wide.", "With the spins held as they came out, the Boltzmann equation gives a perfect crystal 77.7 μΩ cm from phonons at 300 K, as the inverse of its mean conductivity. It is 63.4 along a, 71.3 along b and 113 along c. The mean free path, weighted by the current, is 2.96 nm. That is so short that a real crystal's resistivity would begin to saturate.", "Carriers, in PBEsol: those of each spin have a plasma energy of 1.68 eV and 0.40 states per eV per atom, with λ = 0.51 and λ_tr = 0.45. λ_tr counts each collision by how much it turns the current.", "The two spins conduct alike along every direction, so the current isn't polarised.", "By Drude's formula, the resistivity is scaled from the plasma energies on the Fermi surface's mesh to the converged ones. On half as many points along each axis of that mesh, it differs by up to 2%. For any spin that carries much of the current, the full mesh's density of states is within 3% of the converged one. The phonons' own mesh wasn't refined. At q = (0, 0, 0.5), q = (0, 0.5, 0), q = (0, 0.5, 0.5), q = (0.5, 0, 0), q = (0.5, 0.5, 0) and q = (0.5, 0.5, 0.5) in the reciprocal axes of the cell that is given, where a distortion would double the magnetic cell, the phonons are merely interpolated, so an instability there could be missed.", "The remaining notes are on the crystal's structure and ground state.", "The crystal's relaxation began in space group F-43m with 4 atoms in the primitive cell, and didn't keep that symmetry.", "Against the structure on which the magnetic orders were first compared, the lowest one's relaxation strains the crystal by up to 28.0%."], "on_the_method": {"known_error": "It leaves out magnons and disorder of the spins, and in our tests it gave 0.24 to 0.79 times the measured resistivities of seven magnets that are ordered at 300 K, and Fe's current a polarisation of 21%, against 77% measured in a film (arXiv:2412.20531). Those runs had passed the checks that this one failed."}}, "run_times": {"this_property": ["PBEsol single point, 2 runs (8 atoms, spin-polarised): 9 s (80 k-points) and 41 s (968 k-points) on 4 vCPUs (AMD EPYC).", "PBEsol relaxation, 2 runs (8 atoms, spin-polarised): 12 s (392 k-points, 6 steps) and 13 s (378 k-points, 11 steps) on 16 vCPUs (AMD EPYC).", "PBEsol DFPT electron–phonon coupling with its ground state and Boltzmann resistivity (8 atoms, 486 k-points, 18-point q-mesh, 9,216-point fine k- and q-mesh, spin-polarised): 1.8 h on 60 vCPUs (Intel Xeon).", "Together these used 110 vCPU-hours."]}}